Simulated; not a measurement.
{"formula": "ScZr2In", "space_group": "P4/mmm", "property": "orbital make-up of the electronic states", "method": {"name": "r²SCAN, with Löwdin's projections of the states", "program": "our DFT code", "known_error": "In our tests on 61 crystals, our DFT code and VASP agreed within 0.05 eV on a centre and 1 point on a share nine times in ten, but another choice of orbitals often changes a share by 10 to 60% of itself, and typically moves a centre by 0.1 eV, or by 0.3 for an early metal's d and 0.7 for a metal's p."}, "notes": ["Our DFT code projects the states on free atoms' orbitals, made orthogonal by Löwdin's method, and our own script averages over energy, so counts and shares are approximate.", "A shell's centre is the mean energy of the middle 80% of its filled states, over all its element's atoms, and its marks are the means around their 10% and 90% points. Its count includes its share of the bonds, so a formally empty shell has one too.", "Energies are from the Fermi level, and states are counted down to −17 eV. A shell may have gaps between its marks, so its centre is a mean and needn't be a level. Weight in a distant band can pull a mark far out, and the centre too.", "Densities of states are of both spins, and are converged to about 5%, except beside narrow peaks and in dips. Those at the Fermi level are averaged over about 0.1 eV, so beside a steep edge they take in its tail.", "The rest of the states lies in shells that aren't named, such as most elements' outer s, or in no orbital, as between the atoms. Most metals' empty p shells aren't projected on, so their neighbours' counts and shares take in part of that weight.", "The d shell of Sc is wide enough to take in part of the neighbours' states, so its weight in the filled states and at the Fermi level can be too high.", "These states are calculated without spin–orbit coupling, which would split In 5p."], "caution": "The crystal's structure or ground state is in some doubt; see the notes after the results.", "structure": {"cell": {"a": 4.443, "c": 4.551}, "sites": [["Sc", "1a", 0, 0, 0], ["Zr", "2e", 0, 0.5, 0.5], ["In", "1c", 0.5, 0.5, 0]], "relaxed_in": "r²SCAN", "starting_structure": "a calculated one from the Alexandria database"}, "values": {"filled_shells": {"Sc 3d": {"electrons_per_atom": 1.8, "centre_eV": -1.24, "lower_mark_eV": -3.5, "upper_mark_eV": -0.2}, "Zr 4d": {"electrons_per_atom": 3.2, "centre_eV": -1.28, "lower_mark_eV": -3.4, "upper_mark_eV": -0.3}, "In 5s": {"electrons_per_atom": 1.2, "centre_eV": -6.15, "lower_mark_eV": -7.0, "upper_mark_eV": -4.3}, "In 5p": {"electrons_per_atom": 2.6, "centre_eV": -2.19, "lower_mark_eV": -3.7, "upper_mark_eV": -1.0}}, "states_at_the_fermi_level_per_eV_per_atom": 0.89, "mean_states_per_eV_per_atom_in_ranges_from_the_fermi_level": {"−1.5 to 0 eV": 1.07, "−0.3 to 0 eV": 0.91, "0 to 0.3 eV": 0.84, "0 to 1.5 eV": 0.99}, "shares_at_the_fermi_level_percent": {"Zr 4d": 62, "Sc 3d": 23, "In 5p": 4, "the rest": 11}, "states_at_the_fermi_level_per_eV_per_atom_of_its_element": {"Sc 3d": 0.82, "Zr 4d": 1.1, "In 5s": 0.006, "In 5p": 0.15}}, "ground_state": {"method": "r²SCAN", "program": "our DFT code", "energy_above_hull_meV_per_atom": 40, "magnetic_order": "antiferromagnetic"}, "notes_on_the_results": {"notes": ["Within 1.5 eV of the Fermi level the density of states, per eV and atom and averaged over about 0.1 eV, is highest (1.73) at −1.45 eV. It stays above half of that from −1.78 to −1.12 eV, which reaches beyond those 1.5 eV. Within 1.5 eV of the Fermi level it is lowest (0.28) at the upper end of that range.", "The remaining notes are on the crystal's structure and ground state.", "Another structure of this formula, one from Alexandria in space group I4/mmm, lies 5 meV per atom below the crystal.", "DFT often gives a metal weak moments that the real one lacks, so this one's may not be real."]}, "run_times": {"this_property": ["Our DFT code, r²SCAN single point with density of states (8 atoms, 256 k-points, 1,800-point k-mesh for the density of states, spin-polarised): 28 s on 16 vCPUs (AMD EPYC)."]}}